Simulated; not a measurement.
{"formula": "InBS2", "space_group": "R-3m", "property": "elastic stiffness", "method": {"name": "r²SCAN, from the stresses under strains of about 1% with the atoms relaxed, at 0 K", "program": "dft", "known_error": "In our tests of r²SCAN on semiconductors and insulators without moments, the bulk modulus was typically 6% from the measured one (167 crystals), and the shear modulus 4%, mostly too high (57)."}, "notes": ["The constants are the independent ones, in Voigt's notation, with x along a and y in the plane of a and b.", "The first three moduli are a polycrystal's, as Hill's means of Reuss's and Voigt's bounds, and they give the sound speeds and the Debye temperature. The hydrostatic bulk modulus is a single crystal's, in the limit of zero pressure. The minimum conductivity is Cahill's estimate of what vibrations alone would carry in the same solid fully disordered, at high temperature, and isn't the crystal's.", "An elastically stable crystal can still have unstable vibrations.", "The remaining notes are on the crystal's structure and ground state.", "The gap in r²SCAN is typically 20 to 30% too narrow, by our tests."], "caution": "Some of these results are doubtful; see the notes after them.", "structure": {"cell": {"a": 9.951, "c": 17.533}, "sites": [["In", "18h", 0.1374, 0.8626, 0.0829], ["B", "18h", 0.1022, 0.8978, 0.2948], ["S", "18h", 0.1068, 0.8932, 0.7392], ["S", "18h", 0.1246, 0.8754, 0.4064]], "relaxed_in": "r²SCAN", "starting_structure": "a calculated one from the Alexandria database"}, "values": {"bulk_modulus_GPa": 19.8, "shear_modulus_GPa": 11.0, "young_modulus_GPa": 27.7, "poisson_ratio": 0.27, "elastically_stable": true, "elastic_constants_GPa": {"C11": 53.9, "C12": 10.1, "C13": 5.8, "C33": 32.7, "C44": 4.5, "C14": -2.8}, "density_g_per_cm3": 3.77, "hydrostatic_bulk_modulus_GPa": 19.1, "bulk_modulus_bounds_GPa": [19.1, 20.4], "shear_modulus_bounds_GPa": [7.8, 14.1], "universal_anisotropy_index": 4.1, "bulk_over_shear_modulus": 1.8, "young_moduli_along_x_y_z_GPa": [48.8, 48.8, 31.6], "linear_compressibilities_along_x_y_z_per_TPa": [13.3, 13.3, 25.9], "longitudinal_sound_speed_km_per_s": 3.02, "transverse_sound_speed_km_per_s": 1.7, "mean_sound_speed_km_per_s": 1.9, "debye_temperature_K": 205, "minimum_lattice_thermal_conductivity_W_per_m_K": 0.47}, "ground_state": {"method": "r²SCAN", "program": "dft", "energy_above_hull_meV_per_atom": 160, "magnetic_order": "none"}, "notes_on_the_results": {"notes": ["The crystal is so anisotropic that its polycrystal's shear modulus, and what follows from that, is only a rough guide."]}, "run_times": {"this_property": ["r²SCAN relaxation in a fixed cell for the elastic constants, 5 runs (24 atoms, 50 k-points): from 8 s (2 steps) to 42 s (6 steps) on 16 vCPUs (Intel Xeon), summing to 2.3 min."]}}